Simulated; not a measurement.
{"formula": "Nb3MoGa2C2", "space_group": "P3m1", "property": "Bader charges", "method": {"name": "r²SCAN, with Bader's analysis of the density", "program": "our DFT code", "known_error": "In our tests on over 100 crystals, our DFT code's and VASP's mean charges of an element differed by 0.01 e in the median, and by about 0.3 e at most, in perchlorates, where our DFT code's match a calculation with all the electrons."}, "notes": ["Sites are numbered by element in the order of the structure's list, and are given only where an element's atoms differ by 0.05 e or more.", "A Bader charge is not an oxidation state: in a salt it's usually smaller, and in an alloy it also counts how the atoms share the space.", "Our own script averages the atoms' charges, and gives any maximum of the density on a bond between two like atoms of a non-metal or metalloid to those atoms.", "Electrons between the atoms, as in an electride, count as an atom's unless the density has a maximum there."], "values": {"mean_charges_e": {"Nb": 1.27, "Mo": 0.87, "Ga": -0.58, "C": -1.76}, "charges_of_unlike_sites_e": {"Ga1": -0.49, "Ga2": -0.67, "C1": -1.86, "C2": -1.66}, "mean_basin_volumes_Å3": {"Nb": 13.6, "Mo": 14.0, "Ga": 18.5, "C": 10.6}}, "structure": {"cell": {"a": 3.13, "c": 13.32}, "sites": [["Nb", "1a", 0, 0, 0], ["Nb", "1a", 0, 0, 0.3244], ["Nb", "1b", "1/3", "2/3", 0.5082], ["Mo", "1b", "1/3", "2/3", 0.8242], ["Ga", "1a", 0, 0, 0.67], ["Ga", "1b", "1/3", "2/3", 0.1624], ["C", "1c", "2/3", "1/3", 0.4162], ["C", "1c", "2/3", "1/3", 0.9075]], "relaxed_in": "r²SCAN", "starting_structure": "a calculated one from the Open Quantum Materials Database"}, "ground_state": {"method": "r²SCAN", "program": "our DFT code", "energy_above_hull_meV_per_atom": 40, "magnetic_order": "none"}, "run_times": {"this_property": ["Our DFT code, r²SCAN single point with Bader charges (8 atoms, 972 k-points): 29 s on 4 vCPUs (AMD EPYC)."]}}